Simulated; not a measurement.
{"property": "capture of carriers at a defect's level", "host": "wurtzite GaN", "formula": "GaN", "space_group": "P6_3mc", "defect": "Zn on a site of Ga next to an interstitial F", "symbol": "Zn_Ga–F_i", "level": "(-1/-2)", "method": "Every value is calculated by DFT, and not measured, in our plane-wave PAW DFT code. Each is under its method's name: the screened hybrid HSE06; DD-r²SCAN, which is r²SCAN with a share of 1/ε∞ = 0.184 of unscreened exact exchange; the middle-range hybrid HISS; or plain r²SCAN, whose gap is too narrow. The cell has 156 sites, on r²SCAN's lattice, with one mean-value k-point and smooth cutoffs centred on 510 eV (HSE06 and HISS) and 570 eV (DD-r²SCAN and r²SCAN). Each charge's start came from a search of many sites, shapes and spins in r²SCAN and HSE06, on an earlier build. HSE06 relaxed those starts. To find two states that a downhill path joins, one charge's structure is then given the other charge and relaxed. Each method relaxed both states at those spins, and followed each along the line through the minima, with closed shells kept unpolarised. Lower electronic states were searched for at both minima's structures, and not at the other points. The points take a looser SCF tolerance than the default, which moved a test's energy by under 0.2 meV. Where the carrier leaves its orbital on the defect, the difference of the two curves is extended as a straight line. Levels have Kumagai and Oba's correction (Phys. Rev. B 89, 195205), and count from that method's own band edges. The ions beyond the cell are added, as a second vibration that a point charge displaces, to the relaxation energies, Huang–Rhys factors, light, barriers and cross-sections. Cross-sections follow Alkauskas, Yan and Van de Walle (Phys. Rev. B 90, 075202), on each method's anharmonic curves. All take HSE06's electron–phonon coupling with the bands within 26 meV of the edge, uncorrected for the cell's charge, and a point charge's Sommerfeld factor at HSE06's harmonic mean mass. That analysis is by our own code. There is no spin–orbit coupling, dispersion term, vibrational entropy or narrowing of the gap by vibrations.", "lab_check": {"result": "This kind missed most of the marks that were set before it was compared with measurements. Only its levels passed. The figures are HSE06's, mostly for Si, Ge and GaN, and no gate oxide or silicon nitride was checked.", "levels": "Passed in HSE06 and DD-r²SCAN, and missed in the other two. 55 of 57 were found, and missed by 0.13 eV on average (10% of the gap), and by up to 0.67. DD-r²SCAN's missed by 0.13, HISS's by 0.18 and r²SCAN's by 0.28. Differences within a host missed by 0.14 eV, which is 90% of their mean size, though those over 0.2 eV had the right sign in 93% of pairs. The only three in oxides (Ga₂O₃ and ZnO) were all about 0.4 eV too shallow (34 to 71% of their depth). HSE06's gaps of GaN and AlN are 8% too narrow, and the other hybrids' 5 to 16% too wide. Oxides' gaps may be further off.", "relaxation_energies": "Missed. 20 were too large by 0.17 eV on average (53% of the measured mean), as an offset and not a factor, and the other hybrids' were larger still. In GaN about 0.07 eV of that comes from how the measured ones are defined. Changes within a host were good to 28%, and those over 0.1 eV had the right sign in 96% of pairs. Ten phonon energies were 37% too low, largely as they leave out the ions beyond the cell.", "light": "Missed. All 16 energies were too low, by 0.45 eV on average (17%; DD-r²SCAN's missed by 12% and HISS's by 11%) and by up to 1.3 in ZnO, though changes over 0.2 eV within a host all had the right sign. Ten widths in GaN were within 11% on average, but their order was unreliable.", "cross_sections": "Missed badly. 30 of 44 got a value. The 16 that release under three times their relaxation energy were off by a median factor of 10, and by up to 10⁵. The other 14 were off by a median factor of about 6,000, and by up to 10¹⁰ or more, nearly all too low, as were all 7 at attractive centres.", "barriers": "Missed. The cross-sections' own had a value for only 11, which missed by 0.02 eV on average, or as much as their size. Of the 16 classical barriers on the curves, 8 were under 0.1 eV, and the rest were 0.12 to 2.3 eV. So a high barrier or a small cross-section here doesn't show that the real capture is slow."}, "known_error": "A random sample, of 69 levels of 25 defects, was repeated in HSE06 in a cell about twice as large, at one k-point. In gaps over 2 eV the levels moved by 0.3% of the gap on average, the relaxation energies by 1.5% of their mean and the barriers by 5% of theirs. In narrower gaps those were 1.3%, 7% and 27%, the last mostly in a few cases. Cross-sections typically moved under twofold, but at worst by over 10⁵ (in Ge). By the later, fuller set of those repeats, about one in nine distances between the minima, and one in seven Huang–Rhys factors, moved by 10% or more. Searching 26 crossings in all coordinates changed their barriers by about 20% of their mean, and lowered 5 by over 0.1 eV. In a small cell, VASP's HSE06 repeated 172 sums of the two relaxation energies to 0.3% of their mean in the wider gaps, and to 0.5% in the narrower. In one more it ended in another electronic state, and was 55% higher. A barrier that rests on an extended curve is rough. Searching 61 defects again, with three times the random moves, found a lower state at 7 of their 183 stable charges (4%).", "definitions": "Q is the mass-weighted distance along the straight line from the higher charge's minimum (x = 0) to the lower's (x = 1). A charge's relaxation energy is its energy at the other's structure above its own minimum. Its phonon energy is from the cell's curvature along Q about that minimum, and its Huang–Rhys factor counts the phonons in its relaxation. A barrier on the curves is the least classical energy at which the two states meet, with the carrier at its band's edge. Tunnelling or a crossing off the line can make a real activation energy far lower, and a repulsive centre's field adds to it. Marcus's is (released − λ)²/4λ, for the mean relaxation energy λ, where the two are within twofold. A capture is inverted if it releases more than the final charge's relaxation energy. Light's energies are vertical ones, between the level and that band's edge. They're given where they lie in the gap and both charges keep the carrier on the defect, and don't show that it glows. A width is at half height, for a Gaussian. It takes one vibration along the line for all those in the cell, and so is narrower than they would give wherever soft and stiff ones both take part. A cross-section is for direct capture by many phonons alone, into one final structure, and is the coefficient over √(3kT/m), with the density-of-states mass. It leaves out capture through excited or hydrogen-like states, other vibrations, Auger capture and light, so a real one can be far larger. The carrier is taken to be in its band, though many oxides trap holes by themselves. A host's atom between the sites, with an empty site beside it, has sometimes just swung aside by about 1 Å, with its bonds whole. A small v is a vacancy.", "notes_with_values_in_HSE06_unless_they_name_another_method": ["Some of these results are doubtful; see the notes after them."], "band_gap_eV": {"HSE06": 3.21, "DD-r²SCAN": 3.69, "HISS": 4.06, "r²SCAN": 2.36}, "level_above_valence_band_eV": {"HSE06": 1.13, "DD-r²SCAN": 1.4, "HISS": 1.57, "r²SCAN": 0.63}, "distance_between_the_minima_u½Å": {"HSE06": 4.39, "DD-r²SCAN": 4.16, "HISS": 4.65, "r²SCAN": 3.64}, "longest_move_of_an_atom_Å": {"HSE06": 0.48, "DD-r²SCAN": 0.42, "HISS": 0.52, "r²SCAN": 0.36}, "part_of_each_relaxation_energy_from_ions_beyond_the_cell_eV": 0.14, "states": [{"charge": -1, "net_spin_μB": 1, "structure_in_HSE06": "One Zn lies 0.32 Å from a 4-fold site of Ga, with 3 N at 1.97 to 1.98 Å and 1 F at 2.26 Å. One F lies between the sites, with 4 Ga at 1.98 to 2.45 Å, 4 N at 2.17 to 2.44 Å and 1 Zn at 2.26 Å. Those two atoms are 2.26 Å apart.", "relaxation_is_a_rough_one_from_an_extended_curve_in": "HSE06, DD-r²SCAN and r²SCAN", "relaxation_energy_eV": {"HSE06": 0.97, "DD-r²SCAN": 0.86, "HISS": 1.02, "r²SCAN": 0.6}, "phonon_energy_meV": {"HSE06": 19, "DD-r²SCAN": 20, "HISS": 20, "r²SCAN": 18}, "Huang_Rhys_factor": {"HSE06": 46.0, "DD-r²SCAN": 38.0, "HISS": 45.0, "r²SCAN": 28.0}}, {"charge": -2, "net_spin_μB": 0, "structure_in_HSE06": "One Zn lies on a 4-fold site of Ga, with 4 N at 2.04 to 2.06 Å and 1 F at 2.56 Å. One F lies between the sites, with 4 Ga at 1.97 to 2.55 Å and 6 N at 2.31 to 2.43 Å. Those two atoms are 2.56 Å apart.", "relaxation_energy_eV": {"HSE06": 1.74, "DD-r²SCAN": 1.66, "HISS": 1.9, "r²SCAN": 1.35}, "phonon_energy_meV": {"HSE06": 39, "DD-r²SCAN": 39, "HISS": 40, "r²SCAN": 38}, "Huang_Rhys_factor": {"HSE06": 42.0, "DD-r²SCAN": 40.0, "HISS": 46.0, "r²SCAN": 33.0}}], "electron_capture": {"reaction": "Zn_Ga–F_i(-1) + e⁻ → Zn_Ga–F_i(-2)", "centre": "repulsive", "energy_released_eV": {"HSE06": 2.08, "DD-r²SCAN": 2.29, "HISS": 2.49, "r²SCAN": 1.73}, "barrier_on_the_curves_eV": {"HSE06": 0.02, "DD-r²SCAN": 0.07, "HISS": 0.07, "r²SCAN": 0.02}, "Marcus's_barrier_eV": {"HSE06": 0.1, "DD-r²SCAN": 0.21, "HISS": 0.18}, "emitted_light_eV": {"HSE06": 0.35, "DD-r²SCAN": 0.63, "HISS": 0.59, "r²SCAN": 0.38}, "its_width_at_0_K_eV": {"DD-r²SCAN": 0.49}, "absorbed_light_that_frees_the_carrier_eV": {"HISS": 3.5}, "doubts_on_the_cross_section": "In HSE06 and r²SCAN the curves cross close to the minimum at which the coupling was taken, where a coupling that is linear in the move vanishes, so the cross-section may be off tenfold or more, mostly by being too small.", "direct_multiphonon_cross_section_at_300_K_cm²": {"HSE06": 3.1e-18, "DD-r²SCAN": 1.4e-18, "HISS": 1.5e-18, "r²SCAN": 2.9e-18}, "its_range_among_the_hybrids_in_decades": 0.3, "in_HSE06": {"coupling_eV_per_u½Å": 0.022, "coupling_taken_at": "Zn_Ga–F_i(-1)", "Sommerfeld_factor_at_300_K": 0.034, "coefficient_at_300_K_cm³_per_s": 8.1e-11, "cross_section_cm²": {"150 K": 7.5e-19, "450 K": 5.4e-18}, "its_activation_energy_near_300_K_eV": 0.04}}, "hole_capture": {"reaction": "Zn_Ga–F_i(-2) + h⁺ → Zn_Ga–F_i(-1)", "centre": "attractive", "energy_released_eV": {"HSE06": 1.13, "DD-r²SCAN": 1.4, "HISS": 1.57, "r²SCAN": 0.63}, "barrier_rests_on_an_extended_curve_in": "HSE06, DD-r²SCAN, HISS and r²SCAN", "barrier_on_the_curves_eV": {"HSE06": 0.01, "DD-r²SCAN": "0.1 to 0.2, by where the extension begins", "HISS": "0.1 to 0.3, by where the extension begins", "r²SCAN": 0.0}, "Marcus's_barrier_eV": {"HSE06": 0.01, "DD-r²SCAN": 0.0, "HISS": 0.0}, "emitted_light_eV": {"HISS": 0.55}, "absorbed_light_that_frees_the_carrier_eV": {"HSE06": 2.86, "DD-r²SCAN": 3.06, "HISS": 3.47, "r²SCAN": 1.99}, "doubts_on_the_cross_section": "A value over 3.2e-14 cm² passes what s-wave scattering allows at 300 K, so it only shows that the capture is very fast.", "direct_multiphonon_cross_section_at_300_K_cm²": {"HSE06": 1.3e-12, "r²SCAN": 1.4e-12}, "in_HSE06": {"coupling_eV_per_u½Å": 0.034, "coupling_taken_at": "Zn_Ga–F_i(-1)", "Sommerfeld_factor_at_300_K": 23.0, "coefficient_at_300_K_cm³_per_s": 1.3e-05, "cross_section_cm²": {"150 K": 2.6e-12, "450 K": 8.4e-13}, "its_activation_energy_near_300_K_eV": -0.03}}, "agreement_between_methods": {"the_level_lies": {"in the gap's lower half": "HSE06, DD-r²SCAN, HISS and r²SCAN"}, "the_lower_barrier_on_the_curves_is": {"neither, within 0.05 eV or both too high": "HSE06 and r²SCAN"}, "the_electron's_capture_is": {"inverted": "HSE06, DD-r²SCAN, HISS and r²SCAN"}, "the_hole's_capture_is": {"inverted": "HSE06, DD-r²SCAN, HISS and r²SCAN"}, "range_of_λ_among_the_hybrids_as_percent_of_its_mean": 15}, "atoms_in_HSE06": {"orbital_that_takes_the_carrier": "By Löwdin's projections at x = 0.5 and one k-point, which can make like atoms differ, it has 63% on N4 (mostly p) and 7% on N7 (mostly p), and 3% on the half of the atoms that is furthest from the defect.", "bonds_and_near_distances_that_change_most_Å_from_-1_to_-2": ["N4–Zn1 2.838 → 2.061", "Ga3–F1 2.377 → 1.966", "Ga2–F1 2.123 → 1.971", "N3–Zn1 1.984 → 2.061", "N1–Zn1 1.974 → 2.040", "N2–Zn1 1.982 → 2.045"], "columns": "atom | place at x = 0, in Å from the defect's middle | move to x = 1, in Å | moments at x = 0 and 1, in μB | Bader charges likewise", "nearest_atoms": ["Zn1 | -0.82 -0.21 0.75 | 0.23 -0.22 -0.05 | 0.01 0.00 | 1.13 1.13", "F1 | 0.82 0.21 -0.75 | 0.18 0.28 -0.34 | 0.06 0.00 | -0.84 -0.86", "N1 | -2.23 -1.38 0.03 | -0.02 -0.01 0.01 | 0.01 0.00 | -1.67 -1.68", "Ga1 | 1.03 -1.36 -1.94 | -0.04 0.03 0.09 | 0.02 0.00 | 1.77 1.75", "N2 | -0.58 -0.43 2.71 | -0.01 -0.01 0.04 | 0.01 0.00 | -1.67 -1.68", "N3 | -0.72 1.66 0.10 | 0.04 -0.12 0.01 | 0.00 0.00 | -1.64 -1.65", "Ga2 | -0.59 1.38 -1.83 | 0.01 0.01 -0.02 | 0.00 0.00 | 1.74 1.75", "N4 | 1.45 -1.74 -0.01 | -0.37 0.23 0.12 | 0.71 0.00 | -1.24 -1.65", "Ga3 | 2.57 1.38 -1.84 | -0.01 0.01 -0.02 | 0.00 0.00 | 1.72 1.75", "N5 | 2.66 1.45 0.12 | 0.02 0.01 0.02 | 0.00 0.00 | -1.65 -1.66", "N6 | -0.64 -0.47 -2.58 | -0.03 0.00 0.01 | 0.00 0.00 | -1.67 -1.68", "Ga4 | 2.68 -0.43 0.70 | -0.11 -0.02 -0.01 | 0.02 0.00 | 1.71 1.69", "N7 | 2.62 -4.17 0.07 | -0.01 0.02 0.00 | 0.07 0.00 | -1.66 -1.70"]}, "curves_in_HSE06": {"columns": "x | Q in u½Å | the cell's energy in eV above its own minimum, of Zn_Ga–F_i(-1) | of Zn_Ga–F_i(-2). Brackets mark a point that the curve leaves out, as one charge's electrons are changing their state there or before it, and a dash one that wasn't obtained.", "points": ["-1.48 | -6.49 | 2.610 | (5.755)", "-1.13 | -4.96 | 1.423 | 4.469", "-0.79 | -3.46 | 0.634 | 3.456", "-0.44 | -1.95 | 0.182 | 2.595", "0.00 | 0.00 | 0.000 | 1.592", "0.25 | 1.10 | 0.046 | 1.055", "0.50 | 2.19 | 0.170 | 0.562", "0.75 | 3.29 | (0.343) | 0.171", "1.00 | 4.39 | (0.479) | 0.000", "1.24 | 5.43 | (0.741) | 0.248", "1.36 | 5.96 | (1.121) | 0.640", "1.50 | 6.57 | (1.922) | 1.459", "1.62 | 7.12 | (3.116) | 2.674"]}, "host_crystal": {"primitive_cell_Å": ["3.1839 0.0000 0.0000", "-1.5920 2.7574 0.0000", "0.0000 0.0000 5.1846"], "supercell_matrix": [[3, -1, 1], [-2, -3, 2], [1, -2, -2]], "nearest_image_Å": 12.6, "means_over_directions_in_r²SCAN": {"optical_permittivity": 5.43, "static_permittivity": 9.95, "mean_longitudinal_optical_phonon_meV": 91}, "masses_of_one_band_and_valley_in_HSE06": {"electron": {"density_of_states": 0.2, "harmonic_mean": 0.2}, "hole": {"density_of_states": 1.4, "harmonic_mean": 0.51}}}, "notes_on_the_results": {"notes_with_values_in_HSE06_unless_they_name_another_method": ["This Zn_Ga–F_i(-1) lies 0.32 eV above the lowest that was found at that charge, and so is metastable. The level between the two charges' lowest states is at 1.45 eV from the valence band's edge.", "In the search for starts this pair at -2 lay above its separated parts at every Fermi level, so there it isn't bound, and would last only while they can't move.", "In HSE06 the curves leave out one or more points at or between the minima, from where the energy or slope breaks from their trend, so barriers beyond that are less sure.", "In HISS the range of the hole's barrier includes an extension from a point at which two orbitals seem to mix, which tends to be too high.", "In HISS the carrier changes its orbital on the defect between the minima. The curves keep to one orbital, so barriers beyond that change are less sure."]}, "run_times": ["HSE06 relaxation and search for lower electronic states in our DFT code, 4 runs (157 atoms): 21 to 36 s each on one H100.", "HSE06 in our DFT code: both charges' relaxations, the points of both curves, and the searches for lower electronic states (157 atoms): 227 s on one H100.", "HSE06 relaxation of the perfect supercell, and band edges in the primitive cell, in our DFT code (156 atoms): 16 s on one H200.", "HSE06 electron–phonon couplings with the band edges in our DFT code (157 atoms): 148 s on one H100.", "DD-r²SCAN in our DFT code: both charges' relaxations, the points of both curves, and the searches for lower electronic states (157 atoms): 272 s on one H100.", "DD-r²SCAN relaxation of the perfect supercell, and band edges in the primitive cell, in our DFT code (156 atoms): 23 s on one H200.", "HISS in our DFT code: both charges' relaxations, the points of both curves, and the searches for lower electronic states (157 atoms): 302 s on one H100.", "HISS relaxation of the perfect supercell, and band edges in the primitive cell, in our DFT code (156 atoms): 27 s on one H200.", "r²SCAN in our DFT code: both charges' relaxations, the points of both curves, and the searches for lower electronic states (157 atoms): 1,225 s on 32 vCPUs (AMD EPYC 9755).", "r²SCAN relaxation of the perfect supercell, and band edges in the primitive cell, in our DFT code (156 atoms): 24 s on 32 vCPUs (AMD EPYC)."]}